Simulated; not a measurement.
{"material": "Cmcm FeAl₆(001) on Pmmn Ag₃Sn(001)", "family": "joints between two conductors", "design": {"substrate": "Ag3Sn", "film": "FeAl6", "fit": 1}, "method": "One abrupt interface between two stoichiometric slabs in vacuum, at 0 K, with the film strained to the substrate. Indices are on the axes of each space group's standard setting. Each crystal was relaxed beforehand in r²SCAN+rVV10 in VASP. The learned potential PET-MAD ranked its faces and endings, and with D3 chose the arrangement, and but for magnetic metals and some other magnets set the film's thinning and inner displacements and each slab's far face, which DFT holds as they are. r²SCAN+rVV10 in our DFT code (PAW, 480 eV, dipole correction) relaxed up to 6 Å on each side of the interface, and the same atoms of each slab alone, for up to three pairs of endings. The values are those of the pair with the highest work of separation less the cost of its two cuts, which is the potential's less what the bare slabs gain in DFT.", "check_against_measurements": {"summary": "The works were compared with published values for 30 pairs. The 6 pairs of solid elements, whose values rest on estimated surface energies, were 0.27 J/m² off (root mean square), but the 24 of a metal on a carbide, nitride or boride, mostly measured as liquid drops and then raised by 28% (the median by which the solid metals' calculated surface energies exceed their liquids' measured surface tensions), were 1.3 J/m² too high on average, and their differences hardly beat predicting none (1.15 against 1.26 J/m²). The work functions of 41 faces, nearly all of elements, were 0.31 eV off, and 0.11 eV too low on average. Works between other compounds, and the distance, are unchecked. About a fifth of the library was added after this comparison: most of its magnets, ordered alloys and semimetals, every crystal of over 24 atoms, and those with Pr, Nd or a noble gas.", "properties": {"work of separation": {"bar": "missed, with an error in a change of 1.18 J/m², against a bar of 0.45 and 1.44 for predicting no change", "least_change_taken_as_resolved": "1.45 J/m²"}, "contact potential": {"bar": "missed, with an error in a change of 0.41 eV, against a bar of 0.30 and 0.82 for predicting no change", "least_change_taken_as_resolved": "0.45 eV"}}}, "warnings": ["Nothing tests how far the two crystals would react in time, or whether this interface could be grown. Other faces, endings or oxygen contents can give very different values."], "substrate": {"formula": "Ag3Sn", "space_group": "Pmmn", "lattice_lengths_A": [4.764, 6.022, 5.165], "face": "(001)", "cells_in_the_ending": 1, "outer_planes_before_relaxing": "AgSn, Ag₂ at 0.9 Å, Ag₂ at 2.6 Å", "on_the_relaxed_bare_face": "each element's outermost atom lies at a depth of 0.0 Å for Sn and 0.2 Å for Ag", "bare_work_function_eV": 4.4}, "film": {"formula": "FeAl6", "space_group": "Cmcm", "lattice_lengths_A": [7.368, 6.39, 8.665], "face": "(001)", "cells_in_the_ending": 1, "outer_planes_before_relaxing": "Al, FeAl₂ at 1.3 Å, Al at 2.6 Å", "on_the_relaxed_bare_face": "each element's outermost atom lies at a depth of 0.0 Å for Al and 1.4 Å for Fe", "note": "The lattice lengths are the unstrained crystal's, and the bare levels the strained film's.", "bare_work_function_eV": 4.43}, "fit": "6 cells of FeAl₆(001) on 5 of Ag₃Sn(001), with [100] along [110], in 143.4 Å² and 246 atoms; the film is strained by +4.5% and −2.9% in the plane and +0.4% along its normal", "values": {"work_of_separation_J_per_m2": 1.99, "shortest_distance_across_A": 2.49, "contact_potential_eV": 0.04}, "standard_errors": {}, "definitions": {"work_of_separation_J_per_m2": "The energy to part the interface into two relaxed slabs, with the film still strained.", "shortest_distance_across_A": "The shortest distance between an atom of the substrate and one of the film.", "contact_potential_eV": "The film's work function less the substrate's, on the bare faces that join."}, "search": ["the learned potential PET-MAD, with D3's dispersion, relaxed 30 placings of 3 pairs of endings, and has a work of separation of 2.19 J/m² for this one", "Ag₃Sn ends, before relaxing and in one cell of its face, in AgSn, Ag₂ at 0.9 Å, Ag₂ at 2.6 Å", "FeAl₆ ends, before relaxing and in one cell of its face, in Al, FeAl₂ at 1.3 Å, Al at 2.6 Å"], "other_endings": ["in the same DFT with FeAl₆ ending in Al, Al₂ at 0.9 Å, Al at 1.7 Å, which ranks 0.15 J/m² behind: contact potential −0.41 eV and work of separation 1.92 J/m², with a bare work function of 3.98 eV for FeAl₆ and Al–Ag nearest across (its joined cell's furthest atom, of Ag, moved 0.43 Å)", "in the same DFT with FeAl₆ ending in Al₂, Al at 0.9 Å, FeAl₂ at 2.2 Å, which ranks 0.20 J/m² behind: contact potential +0.26 eV and work of separation 1.79 J/m², with a bare work function of 4.66 eV for FeAl₆ and Al–Ag nearest across (its joined cell's furthest atom, of Al, moved 0.52 Å)"], "bonding": "shortest distance across 2.49 Å (Al–Ag, the film's atom first); contacts within 1.17 times their covalent radii and 0.7 Å of both atoms' shortest: Al–Ag 16.0 per nm² at 2.49–2.99 Å, Fe–Sn 2.8 per nm² at 2.68–3.04 Å, Al–Sn 5.6 per nm² at 2.77–2.95 Å, Fe–Ag 2.1 per nm² at 2.84–2.99 Å", "structure": {"cell_A": [[4.764, 6.022, 0.0], [-14.291, 12.043, 0.0], [0.0, 0.0, 40.32]], "symbols": "Sn Ag Ag Ag Ag Ag Ag Sn Sn Ag Ag Ag Ag Ag Ag Sn Sn Ag Ag Ag Ag Ag Ag Sn Sn Ag Ag Ag Ag Ag Ag Sn Sn Ag Ag Ag Ag Ag Ag Sn Sn Ag Ag Ag Ag Ag Ag Sn Sn Ag Ag Ag Ag Ag Ag Sn Sn Ag Ag Ag Ag Ag Ag Sn Sn Ag Ag Ag Ag Ag Ag Sn Sn Ag Ag Ag Ag Ag Ag Sn Sn Ag Ag Ag Ag Ag Ag Sn Sn Ag Ag Ag Ag Ag Ag Sn Sn Ag Ag Ag Ag Ag Ag Sn Sn Ag Ag Ag Ag Ag Ag Sn Sn Ag Ag Ag Ag Ag Ag Sn Al Al Al Fe Al Al Al Al Al Al Fe Al Al Al Al Al Al Fe Al Al Al Al Al Al Fe Al Al Al Al Al Al Fe Al Al Al Al Al Al Fe Al Al Al Al Al Al Fe Al Al Al Al Al Al Fe Al Al Al Al Al Al Fe Al Al Al Al Al Al Fe Al Al Al Al Al Al Fe Al Al Al Al Al Al Fe Al Al Al Al Al Al Fe Al Al Al Al Al Al Fe Al Al Al Al Al Al Fe Al Al Al Al Al Al Fe Al Al Al Al Al Al Fe Al Al Al Al Al Al Fe Al Al Al", "substrate_atoms": 120, "positions_from_the_learned_potential_A": [[-7.14, 12.04, 6.53], [-7.14, 15.05, 6.76], [-9.52, 13.52, 7.41], [-9.53, 16.59, 7.41], [-7.14, 13.52, 9.16], [-11.91, 10.57, 9.16], [-9.53, 12.04, 9.96], [-9.53, 15.05, 10.02], [-7.15, 12.04, 11.74], [-7.15, 15.05, 11.77], [-9.53, 13.55, 12.61], [-9.53, 16.56, 12.61], [-7.15, 13.55, 14.3], [-11.91, 10.54, 14.3], [-9.53, 12.04, 15.14], [-9.53, 15.05, 15.17], [-7.14, 12.04, 16.88], [-7.16, 14.99, 16.86], [-9.6, 13.5, 17.87], [-9.53, 16.49, 17.78], [-7.12, 13.51, 19.4], [-11.9, 10.32, 19.32], [-9.68, 11.91, 20.54], [-9.53, 14.76, 20.5], [-2.38, 6.02, 6.53], [-2.38, 9.03, 6.76], [-4.76, 7.49, 7.41], [-4.76, 10.57, 7.41], [-2.38, 7.5, 9.16], [-2.38, 10.57, 9.16], [-4.77, 6.02, 9.96], [-4.76, 9.03, 10.02], [-2.38, 6.02, 11.74], [-2.38, 9.03, 11.77], [-4.76, 7.53, 12.61], [-4.76, 10.54, 12.61], [-2.38, 7.53, 14.3], [-2.38, 10.54, 14.3], [-4.76, 6.02, 15.14], [-4.76, 9.03, 15.17], [-2.39, 6.03, 16.89], [-2.35, 9.12, 16.89], [-4.72, 7.53, 17.72], [-4.74, 10.53, 17.83], [-2.4, 7.63, 19.27], [-2.45, 10.74, 19.57], [-4.77, 6.08, 20.47], [-4.79, 9.16, 20.53], [-7.14, 6.02, 6.53], [-7.14, 9.03, 6.76], [-4.76, 13.52, 7.41], [-9.53, 10.57, 7.41], [-7.14, 7.5, 9.16], [-7.14, 10.57, 9.16], [-4.77, 12.04, 9.96], [-9.53, 9.03, 10.02], [-2.38, 12.04, 11.74], [-7.15, 9.03, 11.77], [-4.76, 13.55, 12.61], [-9.53, 10.54, 12.61], [-7.15, 7.53, 14.3], [-7.15, 10.54, 14.3], [-4.76, 12.04, 15.14], [-9.53, 9.03, 15.17], [-7.13, 6.04, 16.88], [-7.13, 9.09, 16.86], [-4.73, 13.58, 17.76], [-9.5, 10.53, 17.8], [-7.02, 7.67, 19.29], [-7.15, 10.54, 19.45], [-4.81, 12.17, 20.32], [-9.42, 8.99, 20.52], [-11.91, 12.04, 6.53], [-11.91, 15.05, 6.76], [0.0, 1.47, 7.41], [0.0, 4.55, 7.41], [-11.91, 13.52, 9.16], [2.38, 4.54, 9.16], [4.76, 6.02, 9.96], [-0.0, 3.01, 10.02], [-11.91, 12.04, 11.74], [2.38, 3.01, 11.77], [-0.0, 1.5, 12.61], [-0.0, 4.52, 12.61], [-11.91, 13.55, 14.3], [2.38, 4.52, 14.3], [0.0, 0.0, 15.14], [-0.0, 3.01, 15.17], [-11.91, 12.0, 16.93], [-11.94, 14.95, 16.91], [0.01, 1.39, 17.83], [-0.06, 4.61, 17.76], [-12.04, 13.33, 19.71], [2.37, 4.52, 19.23], [4.54, 5.84, 20.57], [-0.03, 3.08, 20.15], [2.38, 6.02, 6.53], [-2.38, 3.01, 6.76], [0.0, 7.49, 7.41], [-4.76, 4.55, 7.41], [2.38, 7.5, 9.16], [-2.38, 4.54, 9.16], [-0.0, 6.02, 9.96], [-0.0, 9.03, 10.02], [2.38, 6.02, 11.74], [-2.38, 3.01, 11.77], [-0.0, 7.53, 12.61], [-4.76, 4.52, 12.61], [2.38, 7.53, 14.3], [-2.38, 4.52, 14.3], [-0.0, 6.02, 15.14], [-0.0, 9.03, 15.17], [2.38, 6.05, 16.86], [-2.37, 3.05, 16.99], [0.02, 7.57, 17.82], [-4.75, 4.54, 17.88], [2.33, 7.44, 19.47], [-2.41, 4.72, 19.65], [0.0, 6.08, 20.62], [-0.19, 9.16, 20.46], [-12.69, 13.4, 33.79], [4.41, 5.58, 33.72], [2.38, 3.86, 33.14], [0.81, 5.21, 31.59], [-9.38, 15.66, 31.76], [-11.17, 13.47, 31.51], [2.36, 3.91, 30.45], [-9.7, 17.3, 29.47], [-12.9, 13.39, 29.46], [-10.66, 14.78, 28.6], [-9.14, 13.5, 27.3], [1.08, 3.06, 27.3], [2.84, 5.25, 27.3], [-10.64, 14.8, 26.02], [-12.84, 13.37, 25.18], [-9.8, 17.38, 25.18], [2.28, 3.87, 24.26], [0.74, 5.17, 23.15], [-9.46, 15.71, 23.11], [-11.29, 13.46, 22.88], [2.27, 4.02, 21.69], [-3.16, 5.37, 33.79], [-0.35, 9.6, 33.72], [-2.38, 7.87, 33.14], [-3.96, 9.22, 31.59], [0.14, 7.63, 31.76], [-1.64, 5.44, 31.51], [-2.4, 7.92, 30.45], [-0.18, 9.27, 29.47], [-3.37, 5.37, 29.46], [-1.13, 6.75, 28.6], [0.39, 5.48, 27.3], [-3.69, 7.08, 27.3], [-1.93, 9.27, 27.3], [-1.11, 6.76, 26.01], [-3.32, 5.29, 25.13], [-0.32, 9.33, 25.09], [-2.54, 7.84, 24.28], [-4.08, 9.11, 23.1], [0.04, 7.52, 23.01], [-1.71, 5.27, 22.81], [-2.62, 7.68, 21.75], [1.6, 6.37, 33.79], [-0.35, 4.58, 33.72], [-2.38, 2.85, 33.14], [-3.96, 4.2, 31.59], [0.14, 2.62, 31.76], [3.12, 6.44, 31.51], [-2.4, 2.91, 30.45], [-0.18, 4.25, 29.47], [1.39, 6.37, 29.46], [-1.13, 1.73, 28.6], [-13.9, 12.5, 27.3], [1.08, 8.08, 27.3], [-1.93, 4.25, 27.3], [-1.12, 1.76, 26.01], [1.44, 6.32, 25.17], [-0.3, 4.29, 25.14], [-2.52, 2.84, 24.22], [-4.06, 4.09, 22.96], [0.11, 2.56, 22.97], [3.04, 6.39, 22.86], [-2.43, 2.8, 21.66], [-7.93, 9.38, 33.79], [-5.12, 13.61, 33.72], [-7.15, 11.88, 33.14], [-8.72, 13.24, 31.59], [-4.62, 11.65, 31.76], [-6.41, 9.46, 31.51], [-7.16, 11.94, 30.45], [-4.94, 13.28, 29.47], [-8.13, 9.38, 29.46], [-5.89, 10.76, 28.6], [-4.37, 9.49, 27.3], [-8.45, 11.09, 27.3], [-6.69, 13.28, 27.3], [-5.91, 10.79, 26.01], [-8.12, 9.34, 25.14], [-5.09, 13.34, 25.1], [-7.27, 11.89, 24.18], [-8.8, 13.25, 23.01], [-4.73, 11.5, 22.96], [-6.57, 9.36, 22.89], [-7.22, 12.02, 21.62], [-3.16, 10.39, 33.79], [-5.12, 8.59, 33.72], [-7.15, 6.87, 33.14], [-8.72, 8.22, 31.59], [-4.62, 6.63, 31.76], [-1.64, 10.46, 31.51], [-7.16, 6.92, 30.45], [-4.94, 8.27, 29.47], [-3.37, 10.38, 29.46], [-5.89, 5.75, 28.6], [-4.37, 4.47, 27.3], [-3.69, 12.09, 27.3], [-6.69, 8.26, 27.3], [-5.88, 5.77, 26.01], [-3.34, 10.32, 25.14], [-5.1, 8.33, 25.14], [-7.31, 6.84, 24.23], [-8.83, 8.17, 23.02], [-4.79, 6.5, 23.12], [-1.81, 10.29, 22.8], [-7.29, 6.79, 21.66], [-7.93, 14.4, 33.79], [-9.88, 12.61, 33.72], [-11.91, 10.88, 33.14], [-13.48, 12.23, 31.59], [-9.38, 10.65, 31.76], [-6.41, 14.47, 31.51], [-11.93, 10.94, 30.45], [-9.7, 12.28, 29.47], [-8.13, 14.4, 29.46], [-10.66, 9.76, 28.6], [-9.14, 8.49, 27.3], [-8.45, 16.11, 27.3], [-11.45, 12.28, 27.3], [-10.66, 9.78, 26.03], [-8.08, 14.35, 25.15], [-9.8, 12.35, 25.11], [-11.98, 10.91, 24.23], [-13.57, 12.23, 23.18], [-9.47, 10.62, 22.99], [-6.55, 14.46, 22.89], [-12.12, 11.14, 21.67]], "relaxed_positions_A": [[-7.14, 12.04, 6.53], [-7.14, 15.05, 6.76], [-9.52, 13.52, 7.41], [-9.53, 16.59, 7.41], [-7.14, 13.52, 9.16], [-11.91, 10.57, 9.16], [-9.53, 12.04, 9.96], [-9.53, 15.05, 10.02], [-7.15, 12.04, 11.74], [-7.15, 15.05, 11.77], [-9.53, 13.55, 12.61], [-9.53, 16.56, 12.61], [-7.15, 13.55, 14.3], [-11.91, 10.54, 14.3], [-9.53, 12.04, 15.14], [-9.53, 15.05, 15.17], [-7.14, 12.04, 16.9], [-7.15, 15.01, 16.88], [-9.61, 13.51, 17.9], [-9.52, 16.49, 17.78], [-7.11, 13.52, 19.39], [-11.88, 10.35, 19.35], [-9.68, 11.9, 20.58], [-9.49, 14.73, 20.54], [-2.38, 6.02, 6.53], [-2.38, 9.03, 6.76], [-4.76, 7.49, 7.41], [-4.76, 10.57, 7.41], [-2.38, 7.5, 9.16], [-2.38, 10.57, 9.16], [-4.77, 6.02, 9.96], [-4.76, 9.03, 10.02], [-2.38, 6.02, 11.74], [-2.38, 9.03, 11.77], [-4.76, 7.53, 12.61], [-4.76, 10.54, 12.61], [-2.38, 7.53, 14.3], [-2.38, 10.54, 14.3], [-4.76, 6.02, 15.14], [-4.76, 9.03, 15.17], [-2.39, 6.03, 16.89], [-2.36, 9.11, 16.93], [-4.73, 7.55, 17.72], [-4.74, 10.53, 17.84], [-2.39, 7.57, 19.3], [-2.43, 10.77, 19.57], [-4.75, 6.13, 20.44], [-4.81, 9.19, 20.59], [-7.14, 6.02, 6.53], [-7.14, 9.03, 6.76], [-4.76, 13.52, 7.41], [-9.53, 10.57, 7.41], [-7.14, 7.5, 9.16], [-7.14, 10.57, 9.16], [-4.77, 12.04, 9.96], [-9.53, 9.03, 10.02], [-2.38, 12.04, 11.74], [-7.15, 9.03, 11.77], [-4.76, 13.55, 12.61], [-9.53, 10.54, 12.61], [-7.15, 7.53, 14.3], [-7.15, 10.54, 14.3], [-4.76, 12.04, 15.14], [-9.53, 9.03, 15.17], [-7.14, 6.04, 16.89], [-7.13, 9.1, 16.88], [-4.72, 13.6, 17.78], [-9.51, 10.55, 17.79], [-7.02, 7.68, 19.31], [-7.18, 10.57, 19.47], [-4.79, 12.16, 20.32], [-9.41, 8.98, 20.57], [-11.91, 12.04, 6.53], [-11.91, 15.05, 6.76], [0.0, 1.47, 7.41], [0.0, 4.55, 7.41], [-11.91, 13.52, 9.16], [2.38, 4.54, 9.16], [4.76, 6.02, 9.96], [-0.0, 3.01, 10.02], [-11.91, 12.04, 11.74], [2.38, 3.01, 11.77], [0.0, 1.5, 12.61], [0.0, 4.52, 12.61], [-11.91, 13.55, 14.3], [2.38, 4.52, 14.3], [0.0, 0.0, 15.14], [0.0, 3.01, 15.17], [-11.92, 12.01, 16.97], [-11.94, 14.97, 16.91], [0.01, 1.39, 17.89], [-0.05, 4.6, 17.8], [-12.06, 13.34, 19.79], [2.39, 4.45, 19.27], [4.53, 5.8, 20.6], [-0.07, 3.09, 20.21], [2.38, 6.02, 6.53], [-2.38, 3.01, 6.76], [0.0, 7.49, 7.41], [-4.76, 4.55, 7.41], [2.38, 7.5, 9.16], [-2.38, 4.54, 9.16], [-0.0, 6.02, 9.96], [-0.0, 9.03, 10.02], [2.38, 6.02, 11.74], [-2.38, 3.01, 11.77], [0.0, 7.53, 12.61], [-4.76, 4.52, 12.61], [2.38, 7.53, 14.3], [-2.38, 4.52, 14.3], [0.0, 6.02, 15.14], [0.0, 9.03, 15.17], [2.38, 6.03, 16.9], [-2.36, 3.02, 17.01], [0.03, 7.57, 17.81], [-4.76, 4.54, 17.88], [2.31, 7.38, 19.51], [-2.42, 4.67, 19.59], [-0.04, 6.06, 20.61], [-0.19, 9.17, 20.5], [-12.7, 13.4, 33.87], [4.4, 5.59, 33.8], [2.37, 3.86, 33.21], [0.79, 5.21, 31.67], [-9.4, 15.67, 31.84], [-11.19, 13.47, 31.59], [2.35, 3.92, 30.53], [-9.72, 17.3, 29.54], [-12.91, 13.4, 29.54], [-10.67, 14.78, 28.68], [-9.15, 13.51, 27.38], [1.06, 3.07, 27.38], [2.82, 5.26, 27.38], [-10.65, 14.81, 26.08], [-12.85, 13.36, 25.25], [-9.82, 17.38, 25.24], [2.27, 3.86, 24.32], [0.72, 5.15, 23.2], [-9.44, 15.71, 23.13], [-11.3, 13.44, 22.96], [2.26, 3.99, 21.74], [-3.18, 5.37, 33.87], [-0.37, 9.6, 33.8], [-2.4, 7.87, 33.21], [-3.97, 9.23, 31.67], [0.13, 7.64, 31.84], [-1.66, 5.45, 31.59], [-2.41, 7.93, 30.53], [-0.19, 9.27, 29.54], [-3.38, 5.37, 29.54], [-1.14, 6.76, 28.68], [0.38, 5.48, 27.38], [-3.7, 7.08, 27.38], [-1.94, 9.27, 27.38], [-1.12, 6.76, 26.07], [-3.32, 5.28, 25.19], [-0.32, 9.31, 25.17], [-2.54, 7.84, 24.33], [-4.08, 9.13, 23.17], [0.06, 7.51, 23.03], [-1.73, 5.27, 22.86], [-2.63, 7.75, 21.77], [1.59, 6.38, 33.87], [-0.37, 4.58, 33.8], [-2.4, 2.86, 33.21], [-3.97, 4.21, 31.67], [0.13, 2.62, 31.84], [3.11, 6.45, 31.59], [-2.41, 2.91, 30.53], [-0.19, 4.26, 29.54], [1.38, 6.37, 29.54], [-1.14, 1.74, 28.68], [-13.91, 12.51, 27.38], [1.06, 8.08, 27.38], [-1.94, 4.25, 27.38], [-1.13, 1.77, 26.08], [1.44, 6.31, 25.22], [-0.31, 4.3, 25.2], [-2.53, 2.83, 24.28], [-4.07, 4.08, 23.06], [0.12, 2.57, 23.02], [3.03, 6.35, 22.91], [-2.45, 2.79, 21.71], [-7.94, 9.39, 33.87], [-5.13, 13.62, 33.8], [-7.16, 11.89, 33.21], [-8.73, 13.24, 31.67], [-4.63, 11.65, 31.84], [-6.42, 9.46, 31.59], [-7.18, 11.94, 30.53], [-4.95, 13.29, 29.54], [-8.15, 9.39, 29.54], [-5.91, 10.77, 28.68], [-4.39, 9.5, 27.38], [-8.46, 11.09, 27.38], [-6.7, 13.28, 27.38], [-5.91, 10.8, 26.07], [-8.12, 9.33, 25.2], [-5.09, 13.33, 25.17], [-7.26, 11.88, 24.23], [-8.8, 13.25, 23.09], [-4.7, 11.54, 22.99], [-6.57, 9.32, 22.96], [-7.21, 12.05, 21.65], [-3.18, 10.39, 33.87], [-5.13, 8.6, 33.8], [-7.16, 6.87, 33.21], [-8.73, 8.22, 31.67], [-4.63, 6.64, 31.84], [-1.66, 10.46, 31.59], [-7.18, 6.93, 30.53], [-4.95, 8.27, 29.54], [-3.38, 10.39, 29.54], [-5.91, 5.75, 28.68], [-4.39, 4.48, 27.38], [-3.7, 12.1, 27.38], [-6.7, 8.27, 27.38], [-5.9, 5.76, 26.07], [-3.36, 10.32, 25.21], [-5.11, 8.32, 25.2], [-7.3, 6.84, 24.28], [-8.82, 8.17, 23.1], [-4.76, 6.51, 23.11], [-1.81, 10.28, 22.91], [-7.27, 6.8, 21.69], [-7.94, 14.41, 33.87], [-9.89, 12.61, 33.8], [-11.93, 10.89, 33.21], [-13.5, 12.24, 31.67], [-9.4, 10.65, 31.84], [-6.42, 14.48, 31.59], [-11.94, 10.94, 30.53], [-9.72, 12.29, 29.54], [-8.15, 14.4, 29.54], [-10.67, 9.77, 28.68], [-9.15, 8.49, 27.38], [-8.46, 16.11, 27.38], [-11.47, 12.28, 27.38], [-10.66, 9.79, 26.08], [-8.09, 14.35, 25.21], [-9.81, 12.35, 25.19], [-11.99, 10.9, 24.28], [-13.56, 12.22, 23.24], [-9.45, 10.62, 23.02], [-6.54, 14.44, 22.96], [-12.12, 11.13, 21.71]], "largest_force_eV_per_A": 0.02}, "run_times": ["structure search with the learned potential PET-MAD and D3 (246 atoms): 338 s on 16 vCPUs (AMD EPYC).", "r²SCAN+rVV10 relaxation of a slab in our DFT code, 7 runs (120 to 246 atoms): 86 to 2,047 s each on 16 vCPUs (AMD EPYC, Intel Xeon).", "r²SCAN+rVV10 single point of a slab in our DFT code, 3 runs (246 atoms): 305 to 369 s each on 60 vCPUs (Intel Xeon).", "r²SCAN+rVV10 single point of a slab in our DFT code, 4 runs (120 to 126 atoms): 52 to 244 s each on 16 vCPUs (AMD EPYC, Intel Xeon)."]}